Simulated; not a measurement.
{"formula": "BaMg2Sn2", "space_group": "P4/nmm", "property": "Bader charges", "method": {"name": "r²SCAN, with Bader's analysis of the density", "program": "our DFT code", "known_error": "In our tests on over 100 crystals, our DFT code's and VASP's mean charges of an element differed by 0.01 e in the median, and by about 0.3 e at most, in perchlorates, where our DFT code's match a calculation with all the electrons."}, "notes": ["Sites are numbered by element in the order of the structure's list, and are given only where an element's atoms differ by 0.05 e or more.", "A Bader charge is not an oxidation state: in a salt it's usually smaller, and in an alloy it also counts how the atoms share the space.", "Our own script averages the atoms' charges, and gives any maximum of the density on a bond between two like atoms of a non-metal or metalloid to those atoms.", "Electrons between the atoms, as in an electride, count as an atom's unless the density has a maximum there.", "The values leave out spin–orbit coupling."], "structure": {"origin_choice": 2, "cell": {"a": 4.918, "c": 24.321}, "sites": [["Ba", "2c", 0.25, 0.25, 0.1287], ["Ba", "2c", 0.25, 0.25, 0.6205], ["Mg", "2a", 0.75, 0.25, 0], ["Mg", "2c", 0.25, 0.25, 0.4342], ["Mg", "4f", 0.75, 0.25, 0.2519], ["Sn", "2b", 0.75, 0.25, 0.5], ["Sn", "2c", 0.25, 0.25, 0.3179], ["Sn", "2c", 0.25, 0.25, 0.8151], ["Sn", "2c", 0.25, 0.25, 0.9341]], "relaxed_in": "r²SCAN", "starting_structure": "a calculated one from the Materials Project"}, "values": {"mean_charges_e": {"Ba": 1.25, "Mg": 1.45, "Sn": -2.07}, "charges_of_unlike_sites_e": {"Sn1": -1.53, "Sn2": -2.67, "Sn3": -2.04, "Sn4": -2.05}, "mean_basin_volumes_Å3": {"Ba": 30.1, "Mg": 8.5, "Sn": 49.9}}, "ground_state": {"method": "r²SCAN", "program": "our DFT code", "energy_above_hull_meV_per_atom": 0, "magnetic_order": "none"}, "run_times": {"this_property": ["Our DFT code, r²SCAN single point with Bader charges (20 atoms, 144 k-points): 21 s on 16 vCPUs (AMD EPYC)."]}}